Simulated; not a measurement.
{"formula": "C14H10N2O", "space_group": "P2_1", "property": "spin–orbit splittings at the band edges", "method": {"name": "r²SCAN with spin–orbit coupling", "program": "dft", "known_error": "In our tests on 11 semiconductors with no atom heavier than tellurium, r²SCAN's split-off energies were typically 5% under the measured ones (in Carrier and Wei, arXiv:cond-mat/0403409), while its gaps are usually too narrow, and its spin splittings have had only one test against measurement (Sakano et al., arXiv:1205.3005)."}, "notes": ["The bands, and so the gap, were made self-consistent with spin–orbit coupling, with no atom moved.", "Coordinates of k are in the reciprocal axes of the conventional cell.", "The remaining notes are on the crystal's structure and ground state.", "In a crystal of molecules, the gap in r²SCAN+rVV10 was typically 35 to 45% narrower than by G₀W₀ in our tests."], "values": {"r²SCAN_gap_without_the_coupling_eV": 2.31, "r²SCAN_gap_with_the_coupling_eV": 2.31, "valence_top_at": "near k = (0.5, 0, −0.04)", "conduction_bottom_at": "near k = (0.46, 0, −0.38)", "valence_spin_splitting_meV": 0, "valence_spin_splitting_coefficient_α_eV_Å": "under 0.05", "conduction_spin_splitting_meV": 0}, "structure": {"cell": {"a": 4.566, "b": 15.547, "c": 7.613, "beta": 92.39}, "sites": [["C", "2a", 0.0255, 0, 0.1648], ["C", "2a", 0.0467, 0.7127, 0.3074], ["C", "2a", 0.1178, 0.0392, 0.3259], ["C", "2a", 0.1574, 0.0247, 0.0089], ["C", "2a", 0.134, 0.7438, 0.146], ["C", "2a", 0.1653, 0.7479, 0.4612], ["C", "2a", 0.1937, 0.434, 0.8427], ["C", "2a", 0.3326, 0.1034, 0.3257], ["C", "2a", 0.371, 0.0875, 0.0105], ["C", "2a", 0.3425, 0.8082, 0.1367], ["C", "2a", 0.3763, 0.8129, 0.4532], ["C", "2a", 0.4545, 0.1273, 0.1697], ["C", "2a", 0.4911, 0.3467, 0.3897], ["C", "2a", 0.4708, 0.8438, 0.2906], ["H", "2a", 0.1124, 0.1613, 0.6875], ["H", "2a", 0.0875, 0.9932, 0.8869], ["H", "2a", 0.0341, 0.7174, 0.0259], ["H", "2a", 0.1436, 0.4703, 0.5498], ["H", "2a", 0.0963, 0.7256, 0.5878], ["H", "2a", 0.2466, 0.407, 0.9725], ["H", "2a", 0.4052, 0.1321, 0.4496], ["H", "2a", 0.4036, 0.8317, 0.0093], ["H", "2a", 0.4757, 0.1054, 0.8907], ["H", "2a", 0.379, 0.6771, 0.8284], ["O", "2a", -0.0064, 0.5162, 0.5217], ["N", "2a", 0.3179, 0.4081, 0.702], ["N", "2a", 0.3781, 0.3722, 0.261]], "relaxed_in": "r²SCAN+rVV10", "starting_structure": "a measured one from the Crystallography Open Database"}, "ground_state": {"method": "r²SCAN+rVV10", "program": "dft", "energy_above_hull_meV_per_atom": 236, "magnetic_order": "none"}, "notes_on_the_results": {"notes": ["Without the coupling, neither edge is a threefold level that lies clear of the other bands, so no split-off energy is given.", "Spins at the valence edge: the band's two branches lie within 1 meV of each other. Near the zone-boundary point k = (0.5, 0, 0) they have no splitting that is linear in k, or one with a coefficient under 0.05 eV Å.", "Spins at the conduction edge: the band's two branches lie within 1 meV of each other. The edge lies 0.116 Å⁻¹ from the zone-boundary point k = (0.5, 0, −0.5), where time reversal makes them meet, and 6.5 meV lower than the band there. That is more than the splitting, so the edge has been moved by something else, and no linear coefficient describes it.", "The remaining notes are on the crystal's structure and ground state.", "Its volume ends 9% smaller than in the measured structure from which it began. The calculation leaves out thermal and zero-point expansion."]}, "run_times": {"this_property": ["r²SCAN single point, 2 runs (54 atoms): 19 s (20 k-points) and 34 s (80 k-points) on 16 vCPUs (Intel Xeon).", "r²SCAN single point with band energies, 3 runs (54 atoms, 20 k-points): from 16 s (bands at 41 k-points) to 24 s (bands at 20 k-points) on 16 vCPUs, summing to 58 s.", "r²SCAN+SOC single point with band energies (54 atoms, 20 k-points, with a search for the band edges over many further k-points): 2.8 min on 16 vCPUs (Intel Xeon).", "Together these used 74 vCPU-minutes."]}}